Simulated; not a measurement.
{"formula": "TlCu2HfBr8", "space_group": "P-1", "property": "refractive index and optical absorption", "method": {"name": "r²SCAN+rVV10 by independent particles, moved to HSE06's gap, without excitons, local fields, phonons or spin–orbit coupling", "program": "dft", "known_error": "We have no test on magnets, and in our tests on 54 other crystals with direct gaps over 1.2 eV, it missed the refractive index measured below the gap by 3% on average."}, "notes": ["The onsets share the error of HSE06's gap. We have no test on such magnets, and in our tests on 44 magnetic insulators of 3d metals HSE06 missed the measured gap by 0.7 eV on average.", "The remaining notes are on the crystal's structure and ground state.", "r²SCAN binds monovalent Cu in halides too weakly against divalent Cu and the metal, by 0.3 to 0.5 eV for each Cu atom in our tests against measurement. So it makes the real CuCl, CuBr and CuI unstable, and halides with less Cu too stable.", "r²SCAN+rVV10 can choose the wrong magnetic order, or give one to a crystal that really has none."], "caution": "Some of these results are doubtful; see the notes after them.", "values": {"refractive_index_at_long_wavelengths": 2.39, "electronic_permittivity": 5.7, "refractive_index_at_589_nm": 1.94, "refractive_index_at_589_nm_by_polarisation": {"at 23° from b": 1.51, "at 48° from c": 2.09, "at 34° from a": 2.16}, "birefringence_at_long_wavelengths": 0.439, "birefringence_at_589_nm": 0.653, "abbe_number": null, "onset_of_direct_absorption_at_1_per_μm_eV": 0.95, "onset_above_band_gap_eV": 0.08, "onset_of_direct_absorption_at_10_per_μm_eV": 1.03, "direct_absorption_at_589_nm_per_μm": 2.3, "efficiency_of_an_ideal_solar_cell_0.5_μm_thick_by_direct_absorption_percent": 25.3}, "structure": {"cell": {"a": 6.442, "b": 6.792, "c": 8.774, "alpha": 71.08, "beta": 80.06, "gamma": 82.18}, "sites": [["Tl", "1a", 0, 0, 0], ["Cu", "2i", 0.4741, 0.5272, 0.8182], ["Hf", "1g", 0, 0.5, 0.5], ["Br", "2i", 0.0868, 0.5129, 0.7811], ["Br", "2i", 0.1494, 0.8541, 0.3555], ["Br", "2i", 0.3712, 0.2968, 0.4518], ["Br", "2i", 0.4973, 0.7751, 0.958]], "relaxed_in": "r²SCAN+rVV10", "starting_structure": "a calculated one from the Alexandria database"}, "ground_state": {"method": "r²SCAN+rVV10", "program": "dft", "energy_above_hull_meV_per_atom": 46, "magnetic_order": "antiferromagnetic"}, "notes_on_the_results": {"notes": ["Every transition is moved up by 0.55 eV, which makes the least direct gap 0.95 eV, as in HSE06. The band gap in HSE06 is 0.87 eV, and without phonons nothing is absorbed between the two.", "The transition across r²SCAN+rVV10's least direct gap is weak: its Kane energy 2|p|²/m is 0.04 eV, as a mean over polarisations. The first transition at that point whose mean Kane energy is 1 eV or more lies 2.43 eV higher. But absorption is strong just above that gap, so the transition across the least direct gap doesn't describe the edge.", "Some polarisation reaches 1 per μm at 0.95 eV, and at 1.24 eV all of them do, a spread of 0.29 eV. The first polarisation lies at 30° from c and the last at 39° from a, 58° apart.", "Up to 8 eV, the mean ε₂, smoothed by 0.1 eV, has peaks of 4.0 at 1.1 eV and 4.5 at 7.1 eV.", "Light of 589 nm lies above the direct gap, so the index there is the real part of a complex one, which we haven't tested and which can change fast with the wavelength. The mean index rises by 0.1771 from 656 to 486 nm, for an Abbe number of 5.3, which doesn't count, since the crystal absorbs at or near those wavelengths.", "Sunlight (AM1.5G) offers 52.1 mA/cm² above the band gap of 0.87 eV, of which a film 500 nm thick on a mirror, with no reflection at its front, absorbs 47.5 by direct transitions. With only the radiative loss of a perfect absorber with that gap, a film's efficiency would be 25.3%. That is as uncertain as the absorption near the edge.", "The shift exceeds the gap that it corrects, so the strength of the absorption near the edge is uncertain. Where that absorption is strong, the index is uncertain too, even at long wavelengths. In a magnet one shift for all transitions is crude, and those within an ion's own shell, which colour many such crystals, are missing. If p, d or f levels of Tl form a band edge, spin–orbit coupling mixes them, which can brighten a weak or forbidden transition, though not one that parity forbids, and can shrink the spread between polarisations.", "The remaining notes are on the crystal's structure and ground state.", "The ground state's band edges weren't searched for again with spin–orbit coupling, so its gap with that may be too wide.", "In r²SCAN+rVV10, a gap as narrow as this crystal's is often half the real one, or less."]}, "run_times": {"this_property": ["HSE06 single point with band energies (24 atoms, 12 k-points, bands at 6 k-points, spin-polarised): 75 s on 32 vCPUs (Intel Xeon).", "PBEsol+U single point (24 atoms, 4 k-points, spin-polarised): 18 s on 4 vCPUs (Intel Xeon).", "HSE06 single point (24 atoms, 12 k-points, spin-polarised): 44 s on 32 vCPUs (Intel Xeon).", "r²SCAN+rVV10 single point with independent-particle optics (24 atoms, 60 k-points, 268 bands, k·p interpolation between the k-points, spin-polarised): 3.1 min on 16 vCPUs (Intel Xeon).", "r²SCAN+rVV10 single point with independent-particle optics (24 atoms, 60 k-points, 1 k-point for the optics, 41 empty bands, spin-polarised): 70 s on 16 vCPUs (Intel Xeon).", "Together these used 2.2 vCPU-hours."]}}